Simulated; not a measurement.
{"formula": "Gd2AgHg", "space_group": "Fm-3m", "property": "plasma frequency and Fermi velocity", "method": {"name": "r²SCAN", "program": "The DFT code and BoltzTraP2 26.3.1", "known_error": "In our tests on 28 metals, its plasma frequencies missed the measured ones by 13% in the median and were mostly too high, most of all in the magnets Fe and FeSn, at 1.7 and 2.6 times the measured."}, "notes": ["BoltzTraP2 interpolated the bands from 655 irreducible k-points. The sums over the Fermi surface are at 300 K, without spin–orbit coupling, averaged over magnetic domains. The plasma frequency is Drude's, unscreened. All electrons are taken to have one mean free path λ, which isn't calculated. Correlations that make electrons heavier are left out.", "These are the figures of the magnetic order that is given, and can change much with that order.", "The remaining notes are on the crystal's structure and ground state.", "r²SCAN can choose the wrong magnetic order in a metal."], "caution": "The crystal's structure or ground state is in some doubt; see the notes after the results.", "values": {"plasma_frequency_eV": 3.09, "rms_fermi_velocity_1e5_m_per_s": 3.54, "resistivity_times_mean_free_path_1e-16_ohm_m2": 20.0}, "structure": {"cell": {"a": 7.399}, "sites": [["Gd", "8c", 0.25, 0.25, 0.25], ["Ag", "4a", 0, 0, 0], ["Hg", "4b", 0.5, 0.5, 0.5]], "relaxed_in": "r²SCAN", "starting_structure": "a calculated one from the Materials Project"}, "ground_state": {"method": "r²SCAN", "program": "dft", "energy_above_hull_meV_per_atom": 12, "magnetic_order": "antiferromagnetic"}, "notes_on_the_results": {"notes": ["On their own k-mesh, these sums have 0.74 states per eV and atom at the Fermi level.", "The remaining notes are on the crystal's structure and ground state.", "In its magnetic order, a distortion strains the crystal by up to 0.7%, which is averaged out in the structure that is given."]}, "run_times": {"this_property": ["r²SCAN single point with band energies, 8 runs (8 atoms, 1,372 k-points, spin-polarised): from 16 s (bands at 50 k-points) to 70 s (bands at 320 k-points) on 16 vCPUs, summing to 4.8 min.", "BoltzTraP2, band interpolation and Boltzmann transport, 4 runs (8 atoms, 18 bands): from 6 s (50 irreducible k-points) to 10 s (655 irreducible k-points) on 4 vCPUs (AMD EPYC), summing to 33 s.", "Together these used 80 vCPU-minutes."]}}